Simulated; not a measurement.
{"formula": "SrZr4(AsO4)6", "space_group": "R-3", "property": "point defect", "of": {"defect": "Li on Sr's site"}, "method": {"name": "DD-RSH-CAM supercell at one k-point, with the atoms held where r²SCAN left them after a search in PBEsol, and corrected for its size", "program": "VASP 6.6.1, with our DFT code for the band gap and the permittivities, and pydefect 0.10.1 for the correction", "known_error": "Four deep acceptors' levels were 0.4 to 1.2 eV deeper than measured."}, "notes": ["Charges from +3 to −1 were calculated, in a supercell of 105 atoms whose images lie 9.6 Å apart. There, at one mean-value k-point, away from Γ, VASP relaxed 17 defect structures with PBEsol, and then, with r²SCAN, the best at each charge that the defect held. A relaxation stops, often at its first step in the second functional, once it is predicted to gain under 4 meV more in the first or 8 meV in the second, and that gain is counted. One that runs out of steps may have up to 50 meV left. The size correction (after Kumagai and Oba) uses a static permittivity of 9.4 to 12.5 by axis.", "The remaining notes are on the crystal's structure and ground state.", "The gap in r²SCAN is typically 20 to 30% too narrow, by our tests."], "caution": "Some of these results are doubtful; see the notes after them.", "values": {"host_band_gap_eV": 8.98, "stable_charges": null, "transition_levels": [{"charges": "+2/0", "above_valence_band_eV": null, "below_conduction_band_eV": null}, {"charges": "0/-1", "above_valence_band_eV": 2.74, "below_conduction_band_eV": 6.24}]}, "structure": {"cell": {"a": 8.992, "c": 24.056}, "sites": [["Sr", "3a", 0, 0, 0], ["Zr", "6c", 0, 0, 0.1469], ["Zr", "6c", 0, 0, 0.3561], ["As", "18f", 0.0073, 0.287, 0.7477], ["O", "18f", 0.0131, 0.1811, 0.0862], ["O", "18f", 0.0019, 0.8111, 0.192], ["O", "18f", 0.0727, 0.2191, 0.4016], ["O", "18f", 0.0805, 0.216, 0.696]], "relaxed_in": "r²SCAN", "starting_structure": "a calculated one from the Materials Project"}, "ground_state": {"method": "r²SCAN", "program": "our DFT code", "energy_above_hull_meV_per_atom": 0, "magnetic_order": "none"}, "notes_on_the_results": {"notes": ["VASP then ran DD-RSH-CAM on five of the defect's structures and on the perfect cell, with the atoms held. Those are the states that were stable in r²SCAN or might become so, and the hybrid hasn't tested any other charge. The valence-band top is the perfect cell's highest level, moved by r²SCAN's step from its k-point to the true top, and the gap of 9.0 eV is DD-RSH-CAM's by our DFT code. DD-RSH-CAM's share of exact exchange falls from 100% at short range to 33% at long range, which is the inverse of the crystal's electronic permittivity, and is half way between at 0.4 Å. Where a band edge is made of d levels whose shell isn't full, DD-RSH-CAM's gap can be far too wide: by 1 to 3 eV in the monoxides from MnO to NiO (Liu et al., 2020, J. Phys.: Condens. Matter 32, 015502). In our tests it is 0.7 eV too wide in TiO₂, whose shell is empty, and in LiCoO₂, whose cobalt has no moment, it is 6.5 eV where HSE06 gives 4.2.", "The study in r²SCAN has these doubts. The closed shell at a charge of +1 came out unstable beside a stable open one, from whose structure it wasn't started. So a lower form or spin of it may have been missed, and its energy and levels aren't settled. By this method a hole also traps itself in the perfect crystal, by 1.08 eV, so no more than the rest of its depth binds it to the defect. The hybrid ran only on its structures, so a level beside a charge of +1 isn't settled here either.", "As the Fermi level rises through the gap, the defect's charge seems to go from +2 to 0, then −1. (+2/0) isn't settled, and came out 2.67 eV above the valence-band top and 6.31 eV below the conduction-band bottom. It takes more than one electron at once (negative U), and there the charge +1 lies 0.62 eV higher. (0/−1) lies 2.74 eV above the valence-band top and 6.24 eV below the conduction-band bottom.", "Counting from the valence-band top, the study from r²SCAN's energies, in HSE06's gap of 6.4 eV, has (+2/0) unsettled at 0.92 eV; (0/−1) at 1.53 eV. That puts (0/−1) 4.87 eV below HSE06's conduction-band bottom. That study's energy at a charge of 0 isn't plain r²SCAN's, whose self-interaction tends to spread a carrier. The trapped hole's energy is taken from its orbital, as calculated in the same structure without that carrier. Not all of that study's levels are settled.", "At a charge of −1, it has 5 O at 2.04 to 2.67 Å, where Sr had 6 O at 2.60 Å (of which 3 O are now 3.77 to 4.15 Å away), and lies 1.9 Å off the site. At a charge of 0, with one unpaired electron and 88% of the atoms' spin on one O, it has 4 O at 2.02 to 2.23 Å, where Sr had 6 O at 2.60 Å (of which 4 O are now 2.83 to 4.25 Å away), and lies 2.0 Å off the site. At a charge of +2, with one unpaired electron and 74% of the atoms' spin on one O, it has 4 O at 2.07 to 2.24 Å, where Sr had 6 O at 2.60 Å (of which 4 O are now 3.37 to 4.46 Å away), and lies 2.2 Å off the site, and one O atom has moved 1.7 Å off its site, and two O have formed a bond of 1.36 Å.", "At a charge of +2, DD-RSH-CAM leaves a force of 3.2 eV/Å, net of any in the perfect cell, on an atom, so that state might gain up to some tenths of an eV by relaxing. With self-interaction taken out, the study in r²SCAN traps a hole 1.53 eV from the valence-band top, at a charge of 0. Methods can differ by half an eV or more on such a carrier, even on one structure.", "At a charge of 0 and +2 it has moved so far that it is really an interstitial beside a vacancy. Only the nearest neighbours are listed, so longer bonds may be left out."]}, "run_times": {"this_property": ["Our DFT code, r²SCAN DFPT permittivity and Born charges with their ground state (35 atoms, 16 k-points, further k-points of its own for the field's response): 38 s on 16 vCPUs (AMD EPYC).", "Our DFT code, RPA@r²SCAN dielectric matrix at one q-point with its ground state (35 atoms, 1 k-point, 2,343 empty bands, 100 eV screening cutoff): 75 s on 16 vCPUs (AMD EPYC).", "Our DFT code, DD-RSH-CAM single point (35 atoms, 16 k-points): 93 s on 16 vCPUs (AMD EPYC).", "Our DFT code, DD-RSH-CAM's screened stand-in single point with band energies (35 atoms, 16 k-points, bands at 2 k-points): 2.3 min on 16 vCPUs (AMD EPYC).", "Our DFT code, r²SCAN single point (35 atoms, 16 k-points): 10 s on 4 vCPUs (AMD EPYC).", "Our DFT code, HSE06 single point with band energies (35 atoms, 16 k-points, bands at 2 k-points): 2.6 min on 16 vCPUs (AMD EPYC).", "Our DFT code, r²SCAN single point with band energies (35 atoms, 50 k-points, bands at 4 k-points): 12 s on 16 vCPUs (AMD EPYC).", "Our DFT code, r²SCAN DFPT Γ-point phonons, permittivity and Born charges with their ground state (35 atoms, 16 k-points, further k-points of its own for the field's response): 83 s on 16 vCPUs (AMD EPYC).", "pydefect, finite-size charge corrections, 33 runs: 2 to 4 s each on 4 vCPUs, summing to 91 s.", "Its runs, timed or not, include those on the perfect crystal, and the semilocal search for the defect's structures."]}}